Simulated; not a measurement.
{"formula": "RbTl3Pa2Se6", "space_group": "C2/m", "property": "Bader charges", "method": {"name": "r²SCAN+rVV10, with Bader's analysis of the density", "program": "our DFT code", "known_error": "In our tests on over 100 crystals, our DFT code's and VASP's mean charges of an element differed by 0.01 e in the median, and by about 0.3 e at most, in perchlorates, where our DFT code's match a calculation with all the electrons."}, "notes": ["Sites are numbered by element in the order of the structure's list, and are given only where an element's atoms differ by 0.05 e or more.", "A Bader charge is not an oxidation state: in a salt it's usually smaller, and in an alloy it also counts how the atoms share the space.", "Our own script averages the atoms' charges, and gives any maximum of the density on a bond between two like atoms of a non-metal or metalloid to those atoms.", "The values leave out spin–orbit coupling.", "The remaining notes are on the crystal's structure and ground state.", "Few compounds of Pa have been made, so a missing competing phase is likelier than usual.", "A partly filled 5f shell has several states in r²SCAN, and a calculation can end in one that is up to 0.1 eV per atom above the lowest, with another gap and another ranking of the magnetic orders.", "r²SCAN puts the filled 5f levels of protactinium too high and the empty ones too low, so the real gap may be much wider than r²SCAN's.", "The ground state's band edges weren't searched for again with spin–orbit coupling, so its gap with that may be too wide. The ground state's two gaps alone don't show whether spin–orbit coupling has inverted the bands.", "With spin–orbit coupling a gap in r²SCAN+rVV10 is usually too narrow, unless the bands are inverted, so it needn't be nearer the real one than the gap without.", "r²SCAN+rVV10 can choose the wrong magnetic order, or give one to a crystal that really has none."], "caution": "The crystal's structure or ground state is in some doubt; see the notes after the results.", "structure": {"cell": {"a": 19.741, "b": 4.317, "c": 9.184, "beta": 103.25}, "sites": [["Rb", "2a", 0, 0, 0], ["Tl", "2c", 0, 0, 0.5], ["Tl", "4i", 0.3453, 0, 0.1717], ["Pa", "4i", 0.3285, 0, 0.6679], ["Se", "4i", 0.1758, 0, 0.5557], ["Se", "4i", 0.1828, 0, 0.1285], ["Se", "4i", 0.468, 0, 0.7249]], "relaxed_in": "r²SCAN+rVV10", "starting_structure": "a calculated one from the Alexandria database"}, "values": {"mean_charges_e": {"Rb": 0.78, "Tl": 0.56, "Pa": 2.07, "Se": -1.1}, "charges_of_unlike_sites_e": {"Se1": -1.13, "Se2": -1.11, "Se3": -1.06}, "mean_basin_volumes_Å3": {"Rb": 26.9, "Tl": 32.9, "Pa": 22.1, "Se": 35.2}}, "ground_state": {"method": "r²SCAN+rVV10", "program": "our DFT code", "energy_above_hull_meV_per_atom": 55, "magnetic_order": "antiferromagnetic"}, "notes_on_the_results": {"notes": ["The remaining notes are on the crystal's structure and ground state.", "The ground state's moments on protactinium are the spins alone, without the orbital moments that spin–orbit coupling brings. The real moments on protactinium, and their order, may be quite different, or they may vanish."]}, "run_times": {"this_property": ["Our DFT code, r²SCAN+rVV10 single point with Bader charges (24 atoms, 60 k-points, spin-polarised): 4.5 min on 16 vCPUs (Intel Xeon)."]}}